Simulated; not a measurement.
{"formula": "Rb2Sr(SeO4)2", "space_group": "R-3m", "property": "refractive index and optical absorption", "method": {"name": "r²SCAN by independent particles, moved to HSE06's gap, without excitons, local fields, phonons or spin–orbit coupling", "program": "dft", "known_error": "In our tests on 54 crystals with direct gaps over 1.2 eV, it missed the refractive index measured below the gap by 3% on average, while Abbe numbers were about a quarter too high, and absorption near the edge was often only half the measured."}, "notes": ["The onsets share the error of HSE06's gap. In our tests on 19 crystals other than halides to which it gave over 6 eV, HSE06 missed the measured gap, mostly an edge of absorption, by 0.65 eV on average, and was usually too narrow.", "The remaining notes are on the crystal's structure and ground state.", "The gap in r²SCAN is typically 20 to 30% too narrow, by our tests."], "values": {"refractive_index_at_long_wavelengths": 1.67, "electronic_permittivity": 2.78, "refractive_index_at_589_nm": 1.68, "birefringence_at_long_wavelengths": 0.001, "birefringence_at_589_nm": 0.001, "abbe_number": 61, "onset_of_direct_absorption_at_1_per_μm_eV": 6.72, "onset_above_band_gap_eV": 0.65, "onset_of_direct_absorption_at_10_per_μm_eV": 7.14, "direct_absorption_at_589_nm_per_μm": 0, "efficiency_of_an_ideal_solar_cell_0.5_μm_thick_by_direct_absorption_percent": 0.0}, "structure": {"cell": {"a": 5.756, "c": 22.013}, "sites": [["Rb", "6c", 0, 0, 0.1985], ["Sr", "3a", 0, 0, 0], ["Se", "6c", 0, 0, 0.3974], ["O", "6c", 0, 0, 0.323], ["O", "18h", 0.1564, 0.8436, 0.5778]], "relaxed_in": "r²SCAN", "starting_structure": "a calculated one from the Materials Cloud three-dimensional crystals database, as copied in the data set Massive Atomic Diversity"}, "ground_state": {"method": "r²SCAN", "program": "dft", "energy_above_hull_meV_per_atom": 0, "magnetic_order": "none"}, "notes_on_the_results": {"notes": ["Every transition is moved up by 1.28 eV, which makes the least direct gap 6.07 eV, as in HSE06. That is also its band gap.", "The transition across r²SCAN's least direct gap, at Γ, is forbidden or nearly so: its Kane energy 2|p|²/m is under 0.01 eV. The first transition at that point whose mean Kane energy is 1 eV or more lies 0.77 eV higher.", "Direct absorption that is under 1 per μm, but can still matter in a thick piece, begins at the least direct gap of 6.07 eV.", "Some polarisation reaches 1 per μm at 6.59 eV, and at 6.95 eV all of them do, a spread of 0.36 eV. By axis, it is first reached at 6.59 eV across c and 6.95 eV along c.", "Up to 13 eV, the mean ε₂, smoothed, has peaks of 2.7 at 8.7 eV, 3.4 at 9.9 eV and 4.3 at 12.2 eV."]}, "run_times": {"this_property": ["HSE06 single point with band energies (13 atoms, 25 k-points, bands at 3 k-points): 11 s on 16 vCPUs (AMD EPYC).", "r²SCAN single point with independent-particle optics, 2 runs (13 atoms, 108 k-points): 11 s (1 k-point for the optics, 32 empty bands) and 4.9 min (49 empty bands) on 4 vCPUs (AMD EPYC).", "Together these used 23 vCPU-minutes."]}}